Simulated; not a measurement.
{"material": "amorphous SiO₂/largely crystalline HfO₂ with an oxide layer of 75% Pa and 25% B", "family": "dipole layers between amorphous silica and largely crystalline hafnia", "design": {"dopant": "B", "codopant": "Pa", "share": 75}, "added_cations_1e14_per_cm2": {"B": 1.81, "Pa": 5.44}, "method": "Learned potentials made this structure. NEP89 quenched the two films, and PET-MAD relaxed them, and then, with every mass set to 25 u, melted the middle of the stack at 5000 K, held it at 3200 K for 4.5 ps, cooled it to 1400 K in 9 ps and then to 100 K, and relaxed it. r²SCAN at 500 eV (PAW, Γ point, dipole correction) then relaxed it for up to 12 steps, towards 0.12 eV/Å. Atoms tagged 0 stayed where the potentials put them, and those tagged 2 moved as one body. The undoped stacks' and crystalline oxides' values were calculated beforehand in the DFT code, with the same PAW files. A threshold shift is the vacuum step of a blank, which is the same stack with a layer of HfO₂, less this stack's.", "check_against_measurements": "This method missed its check: for six elements, differences between mean shifts were 0.32 V off, where 0.25 was allowed and predicting no change gives 0.44. That supports a large change's direction, and not its size. The other quantities are unchecked. No measured shift was compared for B. No measured shift was compared for Pa.", "limits": "There is no silicon channel, gate metal or fixed charge, and the layer was put at the interface by hand. The potentials have no explicit long-range electrostatics. PET-MAD's energies favour large dipoles more than r²SCAN's do, so it probably exaggerates differences between layers. The slab's free faces can set its gap. The melt's height is fixed by an assumed volume for each oxide, which the added thickness mostly repeats.", "note": "This is one small glass. Its step scatters from glass to glass by 0.6 to 1.2 V, depending on the layer, so only the mean of many is a prediction. A state's shares are as the DFT code divides it among the atoms, and another division would give other shares.", "zero_of_the_shifts": "The blank only adds HfO₂ to HfO₂, which should shift nothing, yet its vacuum step lies 0.26 ± 0.05 V from that of the stack with no layer, for an unknown cause. So the zero of these shifts is unsure by about that much, and those from the blank were mostly more negative than the measured ones. This layer's mean shift is negative from the blank and positive from the stack with no layer, so the calculation doesn't show which way it moves a threshold.", "threshold_shift_of_all_cells_V": {"mean": -0.244, "standard_error": 0.064, "cells": 126, "mean_from_the_stack_with_no_layer": 0.022}, "r2SCAN": {"vacuum_step_hafnia_less_silica_eV": -1.984, "slab_gap_eV": 3.012, "highest_filled_state_shares": {"Si": 0.03, "O": 0.94, "Hf": 0.0, "Pa": 0.01, "B": 0.02}, "lowest_empty_state_shares": {"Si": 0.0, "O": 0.15, "Hf": 0.01, "Pa": 0.84, "B": 0.0}, "threshold_shift_V": 0.357, "largest_force_left_eV_per_angstrom": 0.11, "dopants": {"B": {"effective_coordination_number": 2.97, "oxygen_bond_angstrom": 1.364, "share_of_its_oxygens_on_Si": 0.5, "share_of_its_oxygens_on_Hf": 0.5}, "Pa": {"effective_coordination_number": 5.67, "oxygen_bond_angstrom": 2.194, "share_of_its_oxygens_on_Si": 0.29, "share_of_its_oxygens_on_Hf": 0.61}}, "Si_O_Si_bridges": 43, "oxygens_on_one_Si": 11, "O_O_bonds": 0}, "structure_from_the_learned_potentials": {"cell_angstrom": [10.5, 10.5, 29.0], "elements": "Si Si O O Si O O Si O Si Si Si O O O O Si Si O O O O Si O O O O O Si O Si O O O O O Si O Si O Si O O O O O O O O O Si O Si Si Si Si O Si O O O O O Si Si O O O O O O Si O O O O O O Hf O O O O O Hf O O Hf O Hf O O Hf O O O Hf Hf O Hf Hf O O Hf O O O O Hf Hf O Hf Hf Hf O O O O Hf O O O O O O O Hf O Hf Hf O O Hf O O O O Hf Hf Hf O Hf O O O O O Pa O B Pa Pa Pa O O O O O O O Pa Pa O O B O O O O O", "tags": "10011110111001011101001010100101101010011100011111101000111000010011101011221221211222222111112112122221121222212121111222111111212221212121112211111111111111111111111111", "positions_angstrom": [[0.152, 5.528, 15.175], [10.06, 7.42, 6.139], [2.42, 7.739, 7.278], [3.403, 7.877, 9.536], [7.852, 8.207, 12.328], [0.72, 3.515, 9.282], [6.538, 4.403, 10.445], [6.4, 3.985, 6.686], [5.217, 9.914, 10.049], [1.358, 1.093, 11.86], [6.696, 0.984, 12.527], [7.18, 6.887, 5.833], [9.618, 8.591, 7.191], [2.249, 1.697, 13.075], [2.889, 2.609, 8.202], [0.608, 9.567, 9.808], [10.346, 3.489, 10.628], [7.803, 4.476, 9.458], [6.654, 5.325, 5.743], [0.122, 4.912, 11.412], [2.307, 5.9, 5.482], [6.117, 7.909, 5.102], [5.071, 4.757, 10.983], [0.992, 3.598, 6.676], [4.073, 4.199, 9.852], [8.722, 7.001, 5.274], [8.554, 5.897, 9.432], [6.251, 1.048, 8.25], [8.091, 9.01, 7.556], [9.255, 4.708, 15.202], [3.432, 8.661, 8.128], [2.185, 0.936, 10.448], [0.505, 7.631, 12.406], [0.709, 1.144, 8.123], [7.008, 3.892, 16.021], [4.889, 4.062, 7.255], [0.968, 6.028, 12.22], [2.571, 5.163, 7.956], [4.986, 8.916, 5.728], [2.407, 6.265, 11.519], [1.583, 0.163, 9.128], [0.987, 5.484, 13.76], [0.806, 8.001, 5.235], [0.138, 6.085, 6.9], [6.625, 2.439, 6.105], [6.356, 8.644, 11.97], [7.134, 0.906, 10.923], [9.991, 7.541, 10.21], [6.792, 2.468, 13.134], [8.816, 3.397, 10.12], [3.582, 7.251, 11.001], [2.778, 10.134, 8.121], [10.462, 8.859, 11.178], [1.266, 2.675, 8.011], [3.678, 4.028, 8.322], [6.469, 0.862, 6.625], [4.926, 6.372, 11.051], [5.049, 9.528, 11.638], [4.643, 4.124, 12.405], [7.447, 4.266, 7.885], [7.717, 10.283, 6.569], [4.834, 8.659, 7.334], [3.55, 8.438, 5.041], [6.61, 0.139, 9.569], [1.484, 5.181, 6.73], [7.299, 7.582, 7.319], [0.177, 2.19, 11.54], [7.727, 9.547, 9.056], [5.14, 0.394, 12.502], [5.354, 0.035, 5.7], [3.75, 8.596, 11.938], [2.321, 7.546, 5.663], [9.892, 3.48, 17.841], [4.749, 3.141, 17.822], [3.604, 4.524, 23.908], [6.049, 8.019, 23.956], [4.967, 1.266, 19.474], [6.369, 6.267, 22.144], [7.486, 1.019, 22.424], [7.831, 1.015, 20.377], [3.648, 6.264, 21.947], [8.108, 9.498, 18.108], [2.373, 9.49, 18.681], [8.902, 9.766, 21.947], [7.486, 4.518, 22.43], [8.856, 8.019, 23.904], [3.602, 1.02, 23.899], [2.237, 8.016, 22.425], [6.044, 1.014, 23.948], [5.295, 1.204, 17.261], [2.578, 1.02, 20.308], [5.118, 5.651, 15.682], [8.992, 9.934, 19.793], [4.961, 4.528, 20.014], [8.85, 1.021, 23.9], [1.126, 5.02, 16.367], [3.146, 5.742, 16.083], [10.15, 6.267, 23.533], [7.151, 0.897, 16.269], [2.237, 4.518, 22.43], [4.902, 9.765, 23.527], [6.368, 2.769, 22.141], [1.122, 9.768, 22.146], [6.576, 8.167, 18.443], [3.169, 3.901, 15.132], [6.048, 4.514, 23.959], [2.307, 7.812, 20.275], [8.896, 2.772, 21.947], [4.899, 6.265, 23.535], [2.234, 1.019, 22.428], [3.647, 2.775, 21.949], [9.036, 6.144, 19.809], [7.489, 8.017, 22.429], [1.044, 4.737, 18.604], [1.118, 6.266, 22.138], [10.199, 1.138, 19.437], [10.09, 7.053, 15.36], [5.016, 8.152, 20.017], [8.938, 2.752, 19.777], [8.854, 4.524, 23.905], [3.65, 9.764, 21.943], [1.117, 2.767, 22.138], [0.086, 6.456, 18.711], [0.04, 2.469, 14.713], [7.89, 7.966, 13.95], [9.739, 9.804, 15.257], [1.488, 0.935, 18.436], [5.284, 9.749, 18.023], [10.149, 9.766, 23.534], [3.904, 6.306, 19.8], [0.799, 8.015, 23.955], [0.793, 1.019, 23.957], [4.899, 2.767, 23.534], [2.439, 4.666, 20.294], [0.797, 4.515, 23.955], [7.676, 4.534, 20.214], [3.606, 8.018, 23.898], [4.11, 9.957, 19.789], [10.148, 2.768, 23.532], [7.79, 9.722, 15.359], [6.837, 5.319, 13.713], [3.693, 2.889, 19.777], [6.373, 9.766, 22.136], [8.896, 6.269, 21.947], [7.88, 7.984, 20.204], [10.192, 4.382, 20.142], [0.266, 8.96, 19.601], [5.45, 3.642, 14.307], [2.864, 5.836, 18.072], [8.919, 6.753, 10.415], [9.208, 2.472, 16.145], [2.351, 1.826, 15.198], [0.893, 8.704, 14.551], [0.484, 1.196, 16.77], [2.202, 10.221, 14.89], [3.2, 0.984, 17.143], [8.164, 6.803, 11.575], [6.834, 8.092, 16.297], [0.799, 10.073, 12.267], [2.412, 7.403, 15.281], [7.458, 6.207, 15.351], [6.372, 4.493, 18.231], [7.872, 6.204, 18.053], [4.726, 1.772, 15.271], [1.565, 8.678, 19.495], [5.361, 6.426, 18.297], [2.062, 2.866, 18.532], [7.503, 2.675, 18.295], [8.988, 9.248, 11.815], [7.479, 0.073, 13.61]]}, "structure_after_r2SCAN": {"cell_angstrom": [10.5, 10.5, 29.0], "elements": "Si Si O O Si O O Si O Si Si Si O O O O Si Si O O O O Si O O O O O Si O Si O O O O O Si O Si O Si O O O O O O O O O Si O Si Si Si Si O Si O O O O O Si Si O O O O O O Si O O O O O O Hf O O O O O Hf O O Hf O Hf O O Hf O O O Hf Hf O Hf Hf O O Hf O O O O Hf Hf O Hf Hf Hf O O O O Hf O O O O O O O Hf O Hf Hf O O Hf O O O O Hf Hf Hf O Hf O O O O O Pa O B Pa Pa Pa O O O O O O O Pa Pa O O B O O O O O", "tags": "10011110111001011101001010100101101010011100011111101000111000010011101011221221211222222111112112122221121222212121111222111111212221212121112211111111111111111111111111", "positions_angstrom": [[0.402, 5.769, 15.063], [10.06, 7.42, 6.139], [2.42, 7.739, 7.278], [3.388, 7.952, 9.554], [7.996, 8.317, 12.229], [0.752, 3.534, 9.275], [6.601, 4.451, 10.413], [6.4, 3.985, 6.686], [5.29, 9.908, 10.083], [1.442, 1.186, 11.812], [6.794, 1.088, 12.463], [7.18, 6.887, 5.833], [9.618, 8.591, 7.191], [2.407, 1.797, 12.972], [2.889, 2.609, 8.202], [0.713, 9.591, 9.785], [10.388, 3.542, 10.617], [7.859, 4.494, 9.427], [6.654, 5.325, 5.743], [0.184, 4.985, 11.358], [2.307, 5.9, 5.482], [6.117, 7.909, 5.102], [5.141, 4.851, 10.896], [0.992, 3.598, 6.676], [4.106, 4.231, 9.84], [8.722, 7.001, 5.274], [8.636, 5.897, 9.373], [6.251, 1.048, 8.25], [8.091, 9.01, 7.556], [9.496, 4.977, 15.163], [3.432, 8.661, 8.128], [2.238, 1.012, 10.399], [0.626, 7.718, 12.279], [0.709, 1.144, 8.123], [7.27, 4.163, 15.856], [4.889, 4.062, 7.255], [1.074, 6.105, 12.099], [2.571, 5.163, 7.956], [4.986, 8.916, 5.728], [2.534, 6.29, 11.457], [1.633, 0.21, 9.104], [1.162, 5.612, 13.64], [0.806, 8.001, 5.235], [0.138, 6.085, 6.9], [6.625, 2.439, 6.105], [6.456, 8.696, 12.052], [7.201, 0.964, 10.864], [10.09, 7.551, 10.108], [6.867, 2.604, 12.999], [8.859, 3.427, 10.127], [3.68, 7.318, 10.976], [2.778, 10.134, 8.121], [10.544, 8.866, 11.072], [1.266, 2.675, 8.011], [3.678, 4.028, 8.322], [6.469, 0.862, 6.625], [5.038, 6.47, 10.92], [5.156, 9.57, 11.674], [4.756, 4.3, 12.36], [7.447, 4.266, 7.885], [7.717, 10.283, 6.569], [4.834, 8.659, 7.334], [3.55, 8.438, 5.041], [6.65, 0.154, 9.554], [1.484, 5.181, 6.73], [7.299, 7.582, 7.319], [0.238, 2.261, 11.55], [7.751, 9.546, 9.056], [5.255, 0.454, 12.508], [5.354, 0.035, 5.7], [3.862, 8.623, 11.967], [2.321, 7.546, 5.663], [10.118, 3.783, 17.649], [5.004, 3.455, 17.601], [3.896, 4.856, 23.628], [6.342, 8.35, 23.676], [5.255, 1.573, 19.259], [6.661, 6.598, 21.864], [7.778, 1.35, 22.143], [8.108, 1.317, 20.094], [3.941, 6.595, 21.667], [8.402, 9.771, 17.78], [2.664, 9.77, 18.38], [9.195, 10.098, 21.667], [7.779, 4.849, 22.15], [9.149, 8.35, 23.624], [3.895, 1.351, 23.619], [2.53, 8.347, 22.145], [6.337, 1.346, 23.668], [5.611, 1.524, 17.054], [2.854, 1.32, 20.034], [5.426, 5.909, 15.519], [9.254, 10.241, 19.499], [5.232, 4.835, 19.76], [9.143, 1.352, 23.62], [1.425, 5.242, 16.195], [3.428, 6.006, 15.849], [10.443, 6.598, 23.252], [7.49, 1.229, 16.05], [2.53, 4.849, 22.15], [5.195, 10.096, 23.247], [6.66, 3.1, 21.861], [1.415, 10.099, 21.865], [6.825, 8.446, 18.193], [3.486, 4.155, 14.939], [6.34, 4.845, 23.679], [2.575, 8.126, 19.996], [9.189, 3.103, 21.667], [5.192, 6.597, 23.255], [2.527, 1.35, 22.148], [3.94, 3.106, 21.669], [9.319, 6.471, 19.519], [7.782, 8.348, 22.149], [1.317, 5.037, 18.388], [1.411, 6.598, 21.858], [10.439, 1.443, 19.151], [10.385, 7.302, 15.23], [5.298, 8.48, 19.758], [9.213, 3.059, 19.516], [9.147, 4.856, 23.625], [3.943, 10.096, 21.663], [1.41, 3.099, 21.858], [0.362, 6.78, 18.423], [0.264, 2.795, 14.513], [8.238, 8.138, 13.843], [10.02, 10.067, 15.146], [1.749, 1.208, 18.222], [5.59, 10.073, 17.771], [10.442, 10.098, 23.254], [4.176, 6.627, 19.542], [1.092, 8.346, 23.675], [1.086, 1.35, 23.677], [5.192, 3.099, 23.254], [2.724, 4.995, 20.027], [1.09, 4.846, 23.675], [7.95, 4.856, 19.921], [3.899, 8.349, 23.618], [4.386, 10.27, 19.51], [10.441, 3.099, 23.252], [8.075, 9.96, 15.29], [7.085, 5.525, 13.575], [3.957, 3.194, 19.506], [6.666, 10.097, 21.856], [9.189, 6.6, 21.667], [8.162, 8.312, 19.917], [10.464, 4.729, 19.908], [0.553, 9.314, 19.303], [5.682, 3.895, 14.188], [3.136, 6.166, 17.823], [9.0, 6.791, 10.316], [9.431, 2.794, 15.936], [2.588, 2.059, 15.056], [1.12, 8.94, 14.352], [0.83, 1.614, 16.53], [2.367, 10.44, 14.865], [3.485, 1.299, 17.004], [8.238, 6.912, 11.464], [7.02, 8.349, 16.081], [0.911, 10.17, 12.26], [2.666, 7.604, 14.986], [7.708, 6.47, 15.175], [6.639, 4.774, 18.054], [8.124, 6.502, 17.769], [4.946, 2.011, 15.108], [1.846, 8.985, 19.203], [5.639, 6.724, 18.08], [2.293, 3.168, 18.322], [7.738, 2.936, 18.066], [9.093, 9.354, 11.65], [7.655, 0.212, 13.51]]}, "run_times": ["melt and quench of 2 cells with the learned potential PET-MAD, 64 runs (170 atoms): 2,174 to 5,826 s each on 4 vCPUs (AMD EPYC, Intel Xeon).", "r²SCAN relaxation, 128 runs (170 atoms): 224 to 2,794 s each on 16 vCPUs (AMD EPYC, Intel Xeon).", "HSE06 single point, 4 runs (170 atoms): 547 to 1,471 s each on 16 vCPUs (AMD EPYC, Intel Xeon)."]}